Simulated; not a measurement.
{"formula": "Ba5Ag2P", "space_group": "C2/c", "property": "Bader charges", "method": {"name": "r²SCAN, with Bader's analysis of the density", "program": "our DFT code", "known_error": "In our tests on over 100 crystals, our DFT code's and VASP's mean charges of an element differed by 0.01 e in the median, and by about 0.3 e at most, in perchlorates, where our DFT code's match a calculation with all the electrons."}, "notes": ["Sites are numbered by element in the order of the structure's list, and are given only where an element's atoms differ by 0.05 e or more.", "A Bader charge is not an oxidation state: in a salt it's usually smaller, and in an alloy it also counts how the atoms share the space.", "Our own script averages the atoms' charges, and gives any maximum of the density on a bond between two like atoms of a non-metal or metalloid to those atoms.", "Electrons between the atoms, as in an electride, count as an atom's unless the density has a maximum there."], "caution": "The crystal's structure or ground state is in some doubt; see the notes after the results.", "values": {"mean_charges_e": {"Ba": 1.05, "Ag": -1.65, "P": -1.96}, "charges_of_unlike_sites_e": {"Ba1": 0.85, "Ba2": 1.03, "Ba3": 1.18}, "mean_basin_volumes_Å3": {"Ba": 38.9, "Ag": 57.2, "P": 43.7}}, "structure": {"cell": {"a": 20.154, "b": 8.058, "c": 8.769, "beta": 97.94}, "sites": [["Ba", "4e", 0, 0.0725, 0.25], ["Ba", "8f", 0.1008, 0.3886, 0.9185], ["Ba", "8f", 0.2108, 0.0665, 0.2972], ["Ag", "8f", 0.0983, 0.2075, 0.5626], ["P", "4c", 0.25, 0.25, 0]], "relaxed_in": "r²SCAN", "starting_structure": "a calculated one from the Alexandria database"}, "ground_state": {"method": "r²SCAN", "program": "our DFT code", "energy_above_hull_meV_per_atom": null, "magnetic_order": "antiferromagnetic"}, "notes_on_the_results": {"notes": ["The remaining notes are on the crystal's structure and ground state.", "Only some starts reach its moments, and DFT often gives such a metal moments that the real one lacks, so this one's may not be real."]}, "run_times": {"this_property": ["Our DFT code, r²SCAN single point with Bader charges (16 atoms, 120 k-points, spin-polarised): 2.5 min on 16 vCPUs (Intel Xeon)."]}}